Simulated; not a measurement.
{"formula": "Y2Ni4Ga3", "space_group": "Cmce", "property": "orbital make-up of the electronic states", "method": {"name": "r²SCAN, with Löwdin's projections of the states", "program": "our DFT code", "known_error": "In our tests on 61 crystals, our DFT code and VASP agreed within 0.05 eV on a centre and 1 point on a share nine times in ten, but another choice of orbitals often changes a share by 10 to 60% of itself, and typically moves a centre by 0.1 eV, or by 0.3 for an early metal's d and 0.7 for a metal's p."}, "notes": ["Our DFT code projects the states on free atoms' orbitals, made orthogonal by Löwdin's method, and our own script averages over energy, so counts and shares are approximate.", "A shell's centre is the mean energy of the middle 80% of its filled states, over all its element's atoms, and its marks are the means around their 10% and 90% points. Its count includes its share of the bonds, so a formally empty shell has one too.", "Energies are from the Fermi level, and states are counted down to −12 eV, or −17 for Y 4d, Ga 4s and Ga 4p. A shell may have gaps between its marks, so its centre is a mean and needn't be a level. Weight in a distant band can pull a mark far out, and the centre too.", "Densities of states are of both spins, and are converged to about 5%, except beside narrow peaks and in dips. Those at the Fermi level are averaged over about 0.1 eV, so beside a steep edge they take in its tail.", "The rest of the states lies in shells that aren't named, such as most elements' outer s, or in no orbital, as between the atoms. Most metals' empty p shells aren't projected on, so their neighbours' counts and shares take in part of that weight.", "The d shell of Y is wide enough to take in part of the neighbours' states, so its weight in the filled states and at the Fermi level can be too high."], "values": {"filled_shells": {"Y 4d": {"electrons_per_atom": 2.2, "centre_eV": -2.66, "lower_mark_eV": -6.5, "upper_mark_eV": -0.4}, "Ni 3d": {"electrons_per_atom": 8.9, "centre_eV": -2.0, "lower_mark_eV": -3.2, "upper_mark_eV": -1.1}, "Ga 4s": {"electrons_per_atom": 1.2, "centre_eV": -7.07, "lower_mark_eV": -9.3, "upper_mark_eV": -2.9}, "Ga 4p": {"electrons_per_atom": 2.5, "centre_eV": -3.21, "lower_mark_eV": -6.6, "upper_mark_eV": -0.7}}, "states_at_the_fermi_level_per_eV_per_atom": 0.55, "mean_states_per_eV_per_atom_in_ranges_from_the_fermi_level": {"−1.5 to 0 eV": 0.83, "−0.3 to 0 eV": 0.55, "0 to 0.3 eV": 0.56, "0 to 1.5 eV": 0.53}, "shares_at_the_fermi_level_percent": {"Ni 3d": 41, "Ga 4p": 23, "Y 4d": 23, "Ga 4s": 3, "the rest": 10}, "states_at_the_fermi_level_per_eV_per_atom_of_its_element": {"Y 4d": 0.56, "Ni 3d": 0.51, "Ga 4s": 0.043, "Ga 4p": 0.38}}, "structure": {"cell": {"a": 5.339, "b": 14.87, "c": 7.018}, "sites": [["Y", "8f", 0, 0.1063, 0.4146], ["Ni", "8e", 0.25, 0.4299, 0.25], ["Ni", "8f", 0, 0.1736, 0.0097], ["Ga", "4a", 0, 0, 0], ["Ga", "8e", 0.25, 0.2662, 0.25]], "relaxed_in": "r²SCAN", "starting_structure": "a calculated one from the Alexandria database"}, "ground_state": {"method": "r²SCAN", "program": "our DFT code", "energy_above_hull_meV_per_atom": 50, "magnetic_order": "none"}, "notes_on_the_results": {"notes": ["Within 1.5 eV of the Fermi level the density of states, per eV and atom and averaged over about 0.1 eV, is highest (2.46) at the lower end of that range. Within 1.5 eV of the Fermi level it is lowest (0.46) at +0.80 eV."]}, "run_times": {"this_property": ["Our DFT code, r²SCAN single point with density of states (18 atoms, 245 k-points, 1,690-point k-mesh for the density of states): 55 s on 16 vCPUs (AMD EPYC)."]}}